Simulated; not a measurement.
{"film": "amorphous SiOₓ with x = 1.5", "gas": "He", "method": "Plane-wave PAW DFT in VASP 6.6.1, at Γ, in fixed periodic cells with one neutral molecule or atom of the gas. The learned potential PET-MAD-S 1.6, with D3, proposed the sites and paths, and chose the optimiser's steps. Any structure here was then relaxed on r²SCAN+rVV10's own forces, with a cutoff of 400 eV and VASP's standard PAW datasets for most non-metals. Those settings also gave the vibrations, and leave multiple bonds such as N₂'s about 1% too long. Energies are single points at those structures, with more accurate datasets and a cutoff of 600 eV, in r²SCAN+rVV10, rev-vdW-DF2, PBE0-D3(BJ) and r²SCAN. The last lacks long-range dispersion, and any of them may prefer another site or path than the first's. Spin is assumed to be absent. Energies have no zero-point or thermal term, unless they say so.", "cells": "The film is modelled by 5 periodic cells, with no surface, which were chosen from 12 for a low energy and a wide gap. Each was built from chosen groups, with no dangling bond, by Wooten, Winer and Weaire's bond switching on our own rough springs, at a chosen 2.2 g/cm³, so its chemistry is assumed, and a deposited film has more defects. The learned potential PET-MAD-S 1.6 then relaxed each, with or without a brief anneal, and kept whichever of 60 or more local disturbances lowered it, and r²SCAN+rVV10 relaxed it to zero stress. This case tried 5 of them, with their atoms relaxed again in VASP.", "check_against_measurements": "This case has no verdict of its own. r²SCAN+rVV10's medians, with zero-point energy, were compared with measurements by marks that were set beforehand. For He, Ne, H₂, O₂, Ar and N₂ in plain, melt-quenched amorphous SiO₂ they're 0.07 eV from silica glass's heats of solution on average, and five bind too strongly. That passes the mark of 0.1 eV, but is 64% of their mean size, so it shows little more than that they're small. SiO₂ of ordinary density that was built by bond switching does the same.", "known_errors": "These are in r²SCAN+rVV10, with percentages of the values' mean size. A case's cells scatter by 0.12 eV (33%) on average, as a standard deviation, so a median of five is itself rough. In cells of 22 films, nearly all of light elements, eight k-points, relaxing at the final settings, or single points in a second code (our DFT code) each moved the value by at most 0.006 eV (under 2%) on average, as did eight copies of the cell with one molecule, in the learned potential. A harder search from another seed found a site more than 0.05 eV lower in 1 of 30 cells, by 0.38 eV (57% of that one).", "film_alone": {"atoms_in_a_cell": {"Si": 44, "O": 66}, "density_g_per_cm3": 2.21, "median_gap_at_Γ_eV": {"r²SCAN+rVV10": 3.02, "rev-vdW-DF2": 2.71, "PBE0-D3(BJ)": 4.58, "r²SCAN": 3.06}}, "definitions": "A cell's energy of solution is that of moving one molecule or atom from the vacuum to the lowest site found in that cell, and is negative where it binds. The gas has to stay whole, with no new covalent bond, though it may bind to a metal's ion, and H₂O, NH₃, HF and H₂ to any cation. The potential relaxed it from dozens of starts in each cell, and r²SCAN+rVV10 from the lowest few of those. A real film also has rare sites that cells so small lack, which could hold the first of a gas more tightly. The gas's vibrations are harmonic, with the film held. One whose force constant is negative or under 0.05 eV/Å² is listed as soft, and is raised to that wherever it's used. The film's strain energy is that of its atoms as they stand, with the gas taken away, minus the relaxed film's. Two of the film's atoms count as bonded up to 0.33 Å beyond their covalent radii's sum, but not a metal to a metal, Si or Ge, nor two cations that only share an edge. A bond is listed as broken or made only if their distance also changes by more than 0.5 Å.", "cells_with_a_value": 5, "median_energy_of_solution_eV": {"r²SCAN+rVV10": -0.05, "rev-vdW-DF2": -0.05, "PBE0-D3(BJ)": -0.05, "r²SCAN": 0.0}, "methods_with_dispersion_agree": {"on_the_sign": true, "spread_eV": 0.0}, "r²SCAN+rVV10's_median_with_the_gas's_zero-point_energy_eV": -0.03, "by_cell": {"cell 1": {"energy_above_the_free_gas_eV": {"r²SCAN+rVV10": -0.05, "rev-vdW-DF2": -0.06, "PBE0-D3(BJ)": -0.05, "r²SCAN": 0.0}, "r²SCAN+rVV10": {"zero-point_energy_above_the_free_gas's_eV": 0.02, "gas's_wavenumbers_per_cm": ["soft", 80, 110], "nearest_contacts_Å": "He···O 3.04, He···O 3.10, He···O 3.10, He···O 3.12, He···O 3.27, He···O 3.32", "gas's_Bader_charge": -0.01, "from_its_centre_to_the_untouched_film's_nearest_atom_Å": 3.04, "film's_largest_move_Å": "O 0.01", "film's_strain_energy_eV": 0.0, "film's_bonds_changed": "none", "film's_atoms_within_4_Å_of_that_centre": "O 0.04 -2.88 0.98; O 2.72 1.39 0.53; O -2.90 0.78 0.76; O 1.90 1.51 -1.97; O -1.03 -2.73 -1.48; O -2.94 -0.70 -1.38; Si 2.33 2.39 -0.66; Si -3.37 -0.64 0.18; O 1.06 3.28 -0.24; O -2.77 -1.75 1.22; O -0.41 2.14 2.86; O 0.83 -0.03 3.51; Si -0.49 -3.69 -0.32; O 0.39 -1.58 -3.39; Si 1.46 -3.05 1.77; O 2.40 -2.40 -1.80; Si 1.95 -1.16 3.11; O 3.17 -0.38 2.39"}}, "cell 2": {"energy_above_the_free_gas_eV": {"r²SCAN+rVV10": -0.05, "rev-vdW-DF2": -0.06, "PBE0-D3(BJ)": -0.05, "r²SCAN": -0.01}, "r²SCAN+rVV10": {"zero-point_energy_above_the_free_gas's_eV": 0.01, "gas's_wavenumbers_per_cm": [60, 80, 90], "nearest_contacts_Å": "He···O 3.11, He···O 3.14, He···O 3.20, He···O 3.22, He···O 3.23, He···O 3.28", "gas's_Bader_charge": -0.01, "from_its_centre_to_the_untouched_film's_nearest_atom_Å": 3.1, "film's_largest_move_Å": "O 0.00", "film's_strain_energy_eV": 0.0, "film's_bonds_changed": "none", "film's_atoms_within_4_Å_of_that_centre": "O 0.93 2.97 0.04; O -2.55 -1.08 -1.47; O 2.12 -0.77 2.26; O -0.38 -0.74 3.12; O 1.45 -2.63 -1.20; O 1.90 -0.45 -2.64; O -0.37 -1.78 -2.90; Si 1.22 -1.92 -2.63; O 0.26 1.55 -3.15; O -1.27 2.98 1.42; Si -1.80 -0.99 -2.92; Si 1.10 -0.19 3.40; Si 1.82 1.13 -2.96; O 2.52 1.98 -1.76; O -2.14 2.14 -2.12; Si -1.36 1.30 -3.28; O 1.10 1.42 3.37; Si 2.46 2.96 -0.47; O -2.84 0.10 2.74"}}, "cell 3": {"energy_above_the_free_gas_eV": {"r²SCAN+rVV10": -0.05, "rev-vdW-DF2": -0.05, "PBE0-D3(BJ)": -0.06, "r²SCAN": -0.01}, "r²SCAN+rVV10": {"zero-point_energy_above_the_free_gas's_eV": 0.01, "gas's_wavenumbers_per_cm": ["soft", "soft", 110], "nearest_contacts_Å": "He···O 3.02, He···O 3.10, He···O 3.23, He···O 3.40, He···O 3.41, He···O 3.53", "gas's_Bader_charge": -0.01, "from_its_centre_to_the_untouched_film's_nearest_atom_Å": 3.01, "film's_largest_move_Å": "O 0.02", "film's_strain_energy_eV": 0.0, "film's_bonds_changed": "none", "film's_atoms_within_4_Å_of_that_centre": "O 0.67 -2.53 -1.50; O -0.94 1.84 2.31; O 2.32 2.23 0.21; O -3.05 0.65 -1.34; O -1.12 1.44 -2.89; O -1.57 -3.16 -0.09; O 1.16 0.13 -3.36; O 1.21 -1.49 3.00; O 1.20 2.50 -2.24; Si 0.48 1.72 3.14; Si 0.41 1.57 -3.33; Si 2.58 2.28 -1.39; O -2.78 2.43 0.53; Si -2.48 0.57 -2.84; O 2.88 -2.58 -0.08; Si -0.47 -3.67 -1.16; Si 2.28 -2.72 -1.58; O 3.24 0.89 -1.95; Si 2.21 2.65 1.80; O -3.43 -1.64 0.88; Si -1.84 3.04 1.67; O -2.13 -1.00 -3.19"}}, "cell 4": {"energy_above_the_free_gas_eV": {"r²SCAN+rVV10": -0.05, "rev-vdW-DF2": -0.05, "PBE0-D3(BJ)": -0.05, "r²SCAN": 0.0}, "r²SCAN+rVV10": {"zero-point_energy_above_the_free_gas's_eV": 0.02, "gas's_wavenumbers_per_cm": [80, 100, 140], "nearest_contacts_Å": "He···O 3.03, He···O 3.03, He···O 3.07, He···O 3.09, He···O 3.13, He···O 3.14", "gas's_Bader_charge": -0.01, "from_its_centre_to_the_untouched_film's_nearest_atom_Å": 3.02, "film's_largest_move_Å": "O 0.02", "film's_strain_energy_eV": 0.0, "film's_bonds_changed": "none", "film's_atoms_within_4_Å_of_that_centre": "O -1.11 -2.39 1.50; O 0.12 -2.95 -0.67; O -0.56 2.60 1.54; O 2.39 1.96 -0.12; O 0.74 0.89 -2.91; O -3.02 -0.83 -0.22; O 2.49 -2.10 0.20; Si -0.58 3.28 0.03; O -1.85 1.32 -2.45; Si -2.28 2.19 -1.13; Si -1.13 -3.43 0.25; Si -3.56 0.68 0.14; Si 3.48 0.82 -0.59; Si 1.73 -3.12 -0.82; O 3.14 0.26 -2.09; Si 1.68 3.36 -0.57; Si -0.77 0.97 -3.61; Si 3.58 -1.06 0.83; O -2.52 -0.56 2.83; Si 2.11 0.09 -3.33"}}, "cell 5": {"energy_above_the_free_gas_eV": {"r²SCAN+rVV10": -0.04, "rev-vdW-DF2": -0.04, "PBE0-D3(BJ)": -0.05, "r²SCAN": 0.0}, "r²SCAN+rVV10": {"zero-point_energy_above_the_free_gas's_eV": 0.02, "gas's_wavenumbers_per_cm": [70, 100, 160], "nearest_contacts_Å": "He···O 2.87, He···O 2.98, He···O 3.02, He···O 3.06, He···O 3.09, He···O 3.15", "gas's_Bader_charge": -0.01, "from_its_centre_to_the_untouched_film's_nearest_atom_Å": 2.85, "film's_largest_move_Å": "O 0.02", "film's_strain_energy_eV": 0.0, "film's_bonds_changed": "none", "film's_atoms_within_4_Å_of_that_centre": "O -0.27 1.16 2.61; O -0.87 0.78 -2.74; O 0.81 -1.24 -2.63; O 2.69 -1.22 -0.83; O 0.72 -2.95 -0.60; O 0.46 3.12 0.00; O -2.26 1.95 1.12; Si 1.68 -2.17 -1.64; O -2.70 -1.36 -1.28; O 0.34 -1.40 3.05; Si -0.38 -0.59 -3.48; O 3.37 0.41 1.15; Si 0.53 0.12 3.59; Si -3.52 -0.94 0.07; Si -0.58 -2.64 2.50; Si -1.66 2.03 2.63; Si -3.61 1.38 0.38; Si -2.73 -1.80 2.09; O 2.23 2.62 1.87; Si 0.29 -3.85 0.68; Si -1.31 2.36 -2.85; Si 3.90 -0.52 -0.04; Si -0.41 3.78 -1.21"}}}, "run_times": ["r²SCAN+rVV10 relaxation and vibrations of the free gas, in VASP (1 atoms): 45 s on 16 vCPUs (AMD EPYC).", "single points in r²SCAN+rVV10, then rev-vdW-DF2, then r²SCAN, then PBE0-D3(BJ), in VASP, 16 runs (1 to 111 atoms): 185 to 1,853 s each on 16 vCPUs (AMD EPYC, Intel Xeon).", "r²SCAN+rVV10 relaxation of the film alone, in VASP, 5 runs (110 atoms): 192 to 414 s each on 16 vCPUs (AMD EPYC, Intel Xeon).", "the search for sites and paths with the learned potential PET-MAD-S 1.6, 5 runs (111 atoms): 485 to 1,837 s each on 16 vCPUs (AMD EPYC).", "r²SCAN+rVV10 relaxation of the gas at a site, in VASP, 20 runs (111 atoms): 164 to 794 s each on 16 vCPUs (AMD EPYC, Intel Xeon).", "r²SCAN+rVV10 search for the saddle at a top, in VASP, 17 runs (111 atoms): 316 to 909 s each on 16 vCPUs (AMD EPYC, Intel Xeon).", "r²SCAN+rVV10 relaxations from both sides of the highest top, in VASP, 5 runs (111 atoms): 847 to 1,249 s each on 16 vCPUs (AMD EPYC, Intel Xeon).", "single points in r²SCAN+rVV10, in VASP, 10 runs (110 atoms): 252 to 413 s each on 16 vCPUs (AMD EPYC, Intel Xeon).", "r²SCAN+rVV10 vibrations of the gas in the held film, in VASP, 10 runs (111 atoms): 276 to 428 s each on 16 vCPUs (AMD EPYC, Intel Xeon)."]}